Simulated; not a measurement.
{"material": "amorphous Zn₆₂W₂₀Ga₁₈ oxide", "nominal_atomic_percent": {"Ga": 7.23, "O": 59.84, "W": 8.03, "Zn": 24.9}, "how_its_cells_were_made": "The learned potential PET-MAD-S 1.6 cooled 6 melts of about 100 atoms (starting temperature 2300 to 4200 K) at 51 to 93 K/ps, with its pressure corrected to DFT's, to 45% of their starting temperature, and then to 300 K in a few ps. VASP, in r²SCAN+rVV10 without spin, then relaxed each glass's atoms and volume at 0 K. Springs kept the hot anions from pairing. So fast a quench leaves more disorder than a real glass has, and the composition may really crystallise or unmix.", "cell": "Number 4 of 6. One cell's values scatter about the glass's.", "atoms_in_the_cell": {"Ga": 8, "O": 61, "W": 8, "Zn": 25}, "structure": {"method": "A learned potential's quench, last relaxed in r²SCAN+rVV10 by our DFT code.", "cubic_cell_side_angstrom": 10.977, "positions_angstrom": {"Ga": [[0.9, 8.55, 4.42], [2.5, 5.63, 4.32], [10.45, 6.12, 3.23], [3.7, 2.22, 9.46], [2.49, 4.52, 7.35], [2.88, 10.6, 8.73], [0.48, 6.33, 8.98], [5.07, 6.17, 1.76]], "O": [[5.5, 2.77, 10.09], [8.55, 9.46, 7.28], [9.99, 5.42, 1.58], [2.41, 7.49, 4.89], [10.83, 7.91, 3.08], [0.78, 5.1, 4.05], [4.59, 7.66, 0.74], [0.02, 4.77, 9.9], [7.67, 6.88, 10.15], [7.16, 10.48, 2.57], [4.2, 10.94, 2.06], [1.93, 4.26, 1.55], [0.96, 3.48, 7.27], [2.64, 1.43, 6.08], [10.9, 8.09, 5.93], [10.76, 10.55, 9.57], [5.89, 4.7, 7.61], [9.87, 10.58, 3.34], [3.11, 1.99, 0.29], [0.41, 10.92, 6.84], [7.86, 4.22, 0.33], [5.88, 3.7, 2.38], [7.75, 6.86, 6.93], [6.31, 4.09, 5.17], [8.67, 8.16, 1.71], [1.94, 1.27, 8.64], [2.01, 6.19, 7.87], [2.81, 9.48, 10.18], [10.03, 5.78, 7.76], [4.01, 6.02, 3.28], [5.12, 4.97, 0.31], [8.83, 3.08, 3.11], [6.06, 1.3, 3.93], [7.95, 0.62, 9.47], [5.96, 9.45, 7.53], [1.62, 10.19, 4.26], [7.01, 1.72, 1.08], [0.92, 1.67, 2.27], [4.66, 10.25, 4.94], [0.35, 8.17, 8.64], [9.13, 5.63, 4.42], [0.5, 9.51, 1.16], [4.39, 0.65, 8.82], [4.67, 7.06, 9.04], [9.13, 10.65, 0.64], [5.44, 8.71, 3.06], [0.14, 2.05, 5.23], [8.66, 3.32, 6.0], [3.42, 2.6, 3.27], [6.87, 6.22, 2.41], [1.43, 6.94, 10.68], [6.61, 1.79, 7.27], [5.32, 7.45, 5.93], [5.94, 9.84, 10.47], [2.88, 9.4, 7.27], [10.19, 1.87, 8.26], [3.43, 3.9, 8.78], [10.05, 2.16, 0.07], [8.14, 3.9, 8.51], [3.36, 4.76, 5.73], [7.56, 8.81, 4.81]], "W": [[7.23, 8.54, 6.53], [1.06, 1.62, 6.87], [9.88, 9.54, 1.88], [9.68, 0.97, 9.76], [2.38, 2.57, 1.83], [7.19, 3.42, 7.01], [6.31, 3.37, 0.63], [5.41, 10.6, 3.34]], "Zn": [[7.26, 8.04, 3.06], [4.26, 9.69, 0.52], [9.5, 3.49, 1.32], [7.5, 4.69, 3.64], [4.28, 7.81, 4.31], [4.93, 5.09, 9.29], [7.16, 10.81, 0.52], [10.21, 3.86, 8.41], [3.23, 7.3, 10.32], [8.28, 5.92, 8.69], [7.8, 1.46, 2.97], [1.64, 7.84, 6.96], [4.4, 8.18, 7.53], [5.19, 5.53, 5.98], [10.42, 9.41, 7.51], [9.7, 6.52, 6.05], [0.73, 5.37, 0.57], [6.09, 7.91, 10.23], [8.28, 6.27, 0.86], [5.11, 3.0, 4.09], [2.92, 10.52, 5.62], [10.05, 3.58, 4.65], [0.9, 8.94, 10.34], [6.22, 0.13, 8.66], [0.44, 0.68, 3.91]]}}, "density": {"method": "The volume that VASP's r²SCAN+rVV10 gave after the learned potential's quench.", "known_error": "It was 4% from the measured density (root mean square) in 45 oxide glasses and dense films.", "g_per_cm3": 5.82}, "thermal_conductivity": {"method": "Calculated by the harmonic theory of Allen and Feldman, in r²SCAN+rVV10 without spin, by our plane-wave PAW DFT code. That relaxed the cell's atoms again at its volume, to 0.003 eV/Å, and found its force constants by perturbation theory, at 500 eV and Γ. They were interpolated to 4×4×4 wavevectors, with the long-ranged forces of the Born charges. A mode's diffusivity sums its couplings to the others by the heat flux, and we gave that sum's delta function a Gaussian's standard deviation of 0.94 meV, which is four spacings of the lower half of the modes. The modes have Bose–Einstein statistics, and the structure is frozen at every temperature. Anharmonicity, the long free paths of sound waves, any electrons' heat and a film's interfaces are left out.", "known_error": "It usually reads low, and it failed its check on films. For about 55 bulk oxide glasses at room temperature, it gave a median 0.8 of the measured value, and 0.65 to 1.1 for eight in ten. About a quarter of those were measured as diffusivities, which we multiplied by our own heat capacities. For 19 oxide and nitride films the median was 0.8 too, but that range was 0.5 to 1.6, and it predicted the changes between one laboratory's films no better than assuming none. In–Zn and In–Ga–Zn oxides read 0.45 to 0.75, and no oxide of Hf or Zr could be checked. Other temperatures are nearly unchecked, and the cold values can be much lower still, as Si₃N₄'s was at 100 K.", "at_300_k_w_per_m_k": 0.619, "along_x_y_and_z_at_300_k_w_per_m_k": [0.594, 0.621, 0.641], "by_temperature_w_per_m_k": {"100 K": 0.383, "150 K": 0.483, "200 K": 0.546, "250 K": 0.589, "300 K": 0.619, "400 K": 0.657, "500 K": 0.678, "600 K": 0.691}}, "dielectric_response": {"method": "Perturbation theory in r²SCAN+rVV10 by our DFT code, on a shifted 2×2×2 mesh, with the ions' part from the harmonic modes at Γ. One soft mode can dominate that part in a cell.", "known_error": "These weren't themselves checked against measurements. In 356 oxide cells both constants were a median 2% above those of a method in VASP, whose static constant erred by about 25% against measured oxides. That one was 1.6 to 1.8 times too high for five of nine films with much La or Zr, and only 0.4 to 0.6 of the four highest measured constants, those of Nb₂O₅, SrTa₂O₆, LaLuO₃ and a bismuth borate.", "electronic_dielectric_constant": 3.78, "static_dielectric_constant": 12.1, "mean_born_charges_e": {"Ga": 2.94, "O": -1.95, "W": 4.98, "Zn": 2.23}}, "run_times": ["r²SCAN+rVV10 relaxation, perturbation theory with a field and Allen–Feldman sums in our DFT code (102 atoms): 681 s on 16 vCPUs (AMD EPYC)."]}